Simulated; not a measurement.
{"material": "amorphous B₅₈Si₄₂ oxynitride with 7% N", "family": "silicate glasses and oxynitrides", "design": {"base": "Si", "second": "B", "second_percent": 58, "third": null, "third_percent": 0, "fourth": null, "fourth_percent": 0, "nitrogen": 7}, "nominal_atomic_percent": {"B": 21.87, "N": 4.36, "O": 57.93, "Si": 15.84}, "method": "One cell of this glass, which learned potentials quenched from the melt and DFT then relaxed. One cell's values scatter about the glass's. Springs kept the hot anions from pairing. So fast a quench leaves more disorder than a real glass has, and the composition may really crystallise or unmix. VASP then calculated the cells in r²SCAN+rVV10 at one k-point, without spin. A cell counts as relaxed if no force is over 0.15 eV/Å. A learned potential proposes how the ions follow a strain or a field, and directions in which it slides are pinned. That can leave one cell's modulus a fifth too high. The moduli are Voigt's averages, an upper bound. Neighbours are counted within 1.32 times the cation's usual distance to its three nearest anions, and their means are over the cations. The mean bond length averages each kind of bond's median. The formation energy is from the elements' crystals and molecules, whose runs had their own cutoff and k-meshes, with no correction. The electrons' responses are plain r²SCAN's. The spectrum is of independent electrons on a finer mesh, with the empty bands raised by HSE06's shift. Tauc's line is fitted where α is 30,000 to 200,000 per cm, and no gap is given where it ends well below the cells' lowest transitions. The index is at 633 nm, from ε∞ in a finite field, with that spectrum's dispersion.", "check_against_measurements": {"summary": "Against measurements on dense films and bulk glasses of oxides and oxynitrides, this method's mean error, and its root-mean-square error in a change, were: density 1% low and 5% (45 cases); Young's modulus 18% low and 21% (29 cases); index 1% high and 3% (34 cases); dielectric constant κ 3% low and 37% (76 cases); Tauc gap 13% low and 23% (31 cases, and 1 with no value). Over amorphous materials of all sorts, they were 1% high and 2% for 50 bond lengths, and 1% high and 13% for 53 coordination numbers. No formation energy or thermal conductivity was compared.", "properties": {"density": {"bar": "met", "least_change_taken_as_resolved": "12%"}, "Young's modulus": {"bar": "missed, with an error in a change of 21% (23% among films), against a bar of 11% and 64% for predicting no change", "least_change_taken_as_resolved": "26%"}, "refractive index": {"bar": "missed, with an error in a change of 4.1% among films, against a bar of 3.5% and 19% for predicting no change", "least_change_taken_as_resolved": "7%"}, "dielectric constant κ": {"bar": "missed, with an error in a change of 37% (45% among films), against a bar of 15% and 90% for predicting no change", "least_change_taken_as_resolved": "57%"}, "Tauc gap": {"bar": "missed, with an error in a change of 23%, against a bar of 9% and 39% for predicting no change", "least_change_taken_as_resolved": "26%"}, "mean bond length": {"bar": "missed, with an error in a change of 2.7% among films, against a bar of 2% and 22% for predicting no change", "least_change_taken_as_resolved": "4%"}, "mean coordination number": {"bar": "missed, with an error in a change of 13% (15% among films), against a bar of 10% and 69% for predicting no change", "least_change_taken_as_resolved": "17%"}}}, "atoms_in_the_cell": {"B": 22, "N": 4, "O": 59, "Si": 16}, "density_g_per_cm3": 2.105, "youngs_modulus_gpa": 52.511, "mean_coordination": 3.421, "mean_bond_length_angstrom": 1.503, "formation_energy_ev_per_atom": -2.603, "bulk_modulus_gpa": 37.75, "shear_modulus_gpa": 20.704, "failures": [], "structure_from_the_learned_potential": {"cubic_cell_side_angstrom": 10.96, "positions_angstrom": {"B": [[10.186, 6.292, 7.48], [9.545, 4.328, 9.134], [0.623, 9.174, 4.916], [1.03, 6.854, 3.959], [5.659, 4.837, 8.117], [9.534, 2.068, 8.333], [2.471, 9.362, 6.584], [10.571, 3.762, 4.444], [3.065, 10.545, 2.305], [5.039, 0.28, 0.85], [9.555, 4.19, 6.645], [10.171, 9.413, 9.033], [6.177, 6.445, 5.112], [3.216, 0.947, 10.583], [0.772, 0.086, 1.202], [3.112, 7.113, 10.266], [7.283, 3.214, 7.057], [6.377, 2.011, 1.732], [0.412, 1.483, 6.806], [1.523, 2.372, 0.64], [5.495, 7.952, 3.224], [8.034, 6.992, 6.416]], "N": [[2.931, 1.998, 0.566], [1.431, 8.196, 4.171], [1.067, 3.711, 0.354], [9.716, 4.968, 7.868]], "O": [[9.382, 7.022, 6.658], [2.706, 9.748, 7.86], [10.759, 2.251, 7.768], [3.467, 8.901, 5.781], [5.649, 5.937, 8.925], [1.168, 9.543, 6.12], [1.973, 5.888, 3.716], [5.408, 2.965, 1.532], [3.136, 4.008, 5.158], [6.148, 8.347, 2.096], [10.405, 5.202, 1.844], [9.492, 2.88, 1.235], [9.401, 3.468, 3.825], [4.364, 7.458, 10.684], [7.38, 6.04, 5.68], [4.529, 4.401, 7.47], [1.999, 10.471, 1.451], [8.42, 8.852, 0.813], [7.252, 7.977, 6.916], [9.108, 3.017, 9.208], [0.826, 3.522, 3.845], [6.67, 2.006, 6.867], [2.782, 7.315, 8.953], [6.763, 10.429, 7.535], [4.135, 8.026, 3.315], [1.889, 4.863, 8.996], [8.501, 3.347, 6.431], [6.836, 4.201, 7.883], [6.419, 8.484, 9.296], [6.865, 6.753, 0.197], [3.134, 3.776, 2.572], [6.272, 7.466, 4.228], [6.285, 0.799, 1.098], [10.802, 1.244, 5.592], [10.595, 10.333, 1.075], [10.544, 4.309, 5.707], [0.623, 1.42, 0.993], [2.213, 6.412, 0.104], [8.342, 6.777, 2.414], [10.658, 7.76, 1.623], [10.624, 6.58, 3.948], [0.438, 6.82, 7.8], [10.435, 9.788, 4.499], [9.806, 4.924, 10.334], [10.487, 8.615, 10.101], [7.384, 2.306, 2.58], [4.452, 0.351, 10.575], [9.556, 0.962, 3.274], [4.358, 10.754, 1.929], [0.13, 10.33, 8.594], [2.222, 0.575, 9.723], [8.353, 0.247, 5.541], [2.886, 10.308, 3.638], [1.623, 0.995, 7.166], [4.986, 5.846, 5.352], [8.767, 0.993, 8.058], [3.712, 4.391, 0.042], [2.642, 6.037, 6.681], [8.927, 9.284, 8.483]], "Si": [[7.633, 0.684, 6.94], [10.375, 4.119, 0.68], [3.871, 3.273, 1.215], [2.183, 4.834, 10.604], [1.915, 6.233, 8.109], [8.986, 2.379, 2.696], [5.808, 7.146, 9.988], [3.04, 8.787, 4.211], [1.656, 10.867, 8.381], [10.041, 8.886, 0.669], [7.45, 7.684, 1.392], [3.831, 5.058, 6.168], [9.773, 0.311, 4.745], [7.365, 9.05, 8.118], [9.949, 6.586, 2.477], [2.254, 4.292, 3.818]]}}, "structure_relaxed_by_dft": {"cubic_cell_side_angstrom": 11.0, "positions_angstrom": {"B": [[10.227, 6.305, 7.506], [9.599, 4.347, 9.161], [0.626, 9.206, 4.934], [1.031, 6.885, 3.961], [5.682, 4.858, 8.14], [9.575, 2.079, 8.361], [2.475, 9.4, 6.615], [10.611, 3.785, 4.456], [3.06, 10.577, 2.332], [5.043, 0.264, 0.878], [9.588, 4.213, 6.666], [10.204, 9.44, 9.064], [6.19, 6.477, 5.131], [3.216, 0.948, 10.636], [0.769, 0.092, 1.217], [3.136, 7.134, 10.306], [7.313, 3.22, 7.075], [6.397, 2.007, 1.74], [0.418, 1.485, 6.823], [1.523, 2.383, 0.653], [5.51, 7.984, 3.234], [8.072, 7.006, 6.426]], "N": [[2.929, 2.005, 0.572], [1.437, 8.219, 4.199], [1.073, 3.728, 0.362], [9.76, 4.982, 7.893]], "O": [[9.421, 7.02, 6.668], [2.699, 9.781, 7.898], [10.785, 2.265, 7.761], [3.477, 8.94, 5.812], [5.684, 5.948, 8.964], [1.174, 9.582, 6.137], [1.974, 5.913, 3.718], [5.407, 2.948, 1.551], [3.145, 4.046, 5.173], [6.163, 8.357, 2.096], [10.441, 5.236, 1.839], [9.544, 2.906, 1.238], [9.444, 3.484, 3.827], [4.397, 7.475, 10.705], [7.397, 6.064, 5.692], [4.542, 4.439, 7.493], [1.987, 10.513, 1.483], [8.446, 8.891, 0.826], [7.298, 7.997, 6.936], [9.165, 3.032, 9.24], [0.832, 3.546, 3.863], [6.716, 2.0, 6.884], [2.776, 7.342, 8.999], [6.808, 10.458, 7.553], [4.15, 8.078, 3.337], [1.902, 4.892, 9.037], [8.538, 3.362, 6.458], [6.85, 4.207, 7.894], [6.458, 8.503, 9.312], [6.902, 6.785, 0.187], [3.139, 3.8, 2.578], [6.289, 7.495, 4.24], [6.291, 0.783, 1.133], [10.871, 1.243, 5.595], [10.634, 10.375, 1.063], [10.573, 4.337, 5.719], [0.624, 1.436, 1.031], [2.245, 6.425, 0.114], [8.374, 6.805, 2.41], [10.688, 7.8, 1.625], [10.663, 6.611, 3.943], [0.435, 6.842, 7.838], [10.479, 9.828, 4.512], [9.863, 4.946, 10.364], [10.5, 8.641, 10.141], [7.429, 2.327, 2.556], [4.448, 0.339, 10.644], [9.596, 0.979, 3.289], [4.356, 10.776, 1.955], [0.133, 10.358, 8.643], [2.217, 0.571, 9.777], [8.418, 0.249, 5.575], [2.874, 10.339, 3.668], [1.622, 0.995, 7.216], [4.992, 5.894, 5.385], [8.804, 1.001, 8.094], [3.721, 4.387, 0.041], [2.647, 6.065, 6.718], [8.969, 9.31, 8.492]], "Si": [[7.681, 0.678, 6.969], [10.423, 4.148, 0.679], [3.875, 3.276, 1.225], [2.194, 4.846, 10.649], [1.915, 6.261, 8.145], [9.03, 2.395, 2.695], [5.843, 7.17, 10.011], [3.046, 8.819, 4.239], [1.657, 10.906, 8.432], [10.069, 8.928, 0.67], [7.477, 7.714, 1.392], [3.839, 5.093, 6.191], [9.827, 0.316, 4.756], [7.405, 9.074, 8.134], [9.984, 6.618, 2.476], [2.262, 4.319, 3.828]]}}, "run_times": ["melt and quench on the learned potential PET-MAD-S 1.6 (with VASP's single points, to correct its pressure), 6 runs (98 to 103 atoms): 5,939 to 7,360 s each on 4 vCPUs (AMD EPYC).", "r²SCAN+rVV10 relaxation in VASP, 6 runs (98 to 103 atoms): 276 to 641 s each on 16 vCPUs (AMD EPYC, Intel Xeon).", "r²SCAN response to a field in VASP, 4 runs (98 to 103 atoms): 962 to 1,649 s each on 16 vCPUs (AMD EPYC, Intel Xeon).", "r²SCAN+rVV10 force constants in VASP, 4 runs (98 to 103 atoms): 497 to 801 s each on 16 vCPUs (AMD EPYC).", "r²SCAN+rVV10 elastic constants in VASP, 5 runs (98 to 103 atoms): 677 to 1,510 s each on 16 vCPUs (AMD EPYC).", "HSE06 levels in VASP, 4 runs (98 to 103 atoms): 98 to 146 s each on 16 vCPUs (AMD EPYC, Intel Xeon).", "r²SCAN optical spectrum in VASP, 4 runs (98 to 103 atoms): 524 to 787 s each on 16 vCPUs (AMD EPYC, Intel Xeon).", "r²SCAN response to a field in VASP (again, by damped steps, as the Born charges had missed their sum rule), 2 runs (98 to 101 atoms): 1,489 to 1,840 s each on 16 vCPUs (AMD EPYC).", "r²SCAN+rVV10 elastic constants in VASP, with no result: 973 s on 16 vCPUs (AMD EPYC)."]}